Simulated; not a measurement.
{"formula": "Gd2S3", "space_group": "Pnma", "property": "Raman spectrum", "method": {"name": "harmonic modes at Γ, from force constants by displacements in r²SCAN, and Raman tensors by perturbation theory in PBEsol, with Placzek's formula for a powder's areas at 532 nm and 300 K, off resonance", "program": "The DFT code, with our own scripts for the modes, their symmetries and their areas", "known_error": "In our tests on 11 magnets with a gap, ten of them with a U, half of 62 measured Raman lines were met within 1.2%, and nine in ten within 3.8%."}, "notes": ["Strongest means of largest area. Widths aren't calculated, and a narrow line may stand taller.", "At third order the DFT code takes a magnet only in a GGA without a U, whose gap is usually far too narrow, and the response may then be several times too large. So the lines' areas, the permittivity and any longitudinal frequency are unsettled, and nothing that rests on them counts as a value.", "Only a few kinds of bond are examined in naming a mode's motion, so it may also stretch others.", "Scattering by magnons is left out.", "The remaining notes are on the crystal's structure and ground state.", "r²SCAN can choose the wrong magnetic order, or give one to a crystal that really has none."], "caution": "Some of these results are doubtful; see the notes after them.", "structure": {"cell": {"a": 7.373, "b": 3.939, "c": 15.319}, "sites": [["Gd", "4c", 0.1412, 0.25, 0.2048], ["Gd", "4c", 0.2657, 0.25, 0.9572], ["S", "4c", 0.0107, 0.25, 0.3922], ["S", "4c", 0.1504, 0.25, 0.7813], ["S", "4c", 0.3754, 0.25, 0.5677]], "relaxed_in": "r²SCAN", "starting_structure": "a measured one from the Crystallography Open Database"}, "values": {"lines_allowed_by_symmetry": 30, "strongest_line_cm-1": null, "strongest_line_percent_of_area": null, "strongest_line_efficiency_1e-9_per_cm_per_sr": null, "total_efficiency_1e-9_per_cm_per_sr": null, "lines": [{"frequency_cm-1": 44, "symmetry": "Ag", "area_percent_of_strongest": null, "kinetic_energy_and_motion": "Gd 89%"}, {"frequency_cm-1": 54, "symmetry": "B1g", "area_percent_of_strongest": null, "kinetic_energy_and_motion": "Gd 85%, S 15%"}, {"frequency_cm-1": 77, "symmetry": "Ag", "area_percent_of_strongest": null, "kinetic_energy_and_motion": "Gd 93%"}, {"frequency_cm-1": 78, "symmetry": "B3g", "area_percent_of_strongest": null, "kinetic_energy_and_motion": "Gd 93%"}, {"frequency_cm-1": 79, "symmetry": "B2g", "area_percent_of_strongest": null, "kinetic_energy_and_motion": "Gd 94%"}, {"frequency_cm-1": 83, "symmetry": "B1g", "area_percent_of_strongest": null, "kinetic_energy_and_motion": "Gd 92%"}, {"frequency_cm-1": 87, "symmetry": "B3g", "area_percent_of_strongest": null, "kinetic_energy_and_motion": "Gd 96%"}, {"frequency_cm-1": 92, "symmetry": "B2g", "area_percent_of_strongest": null, "kinetic_energy_and_motion": "Gd 86%"}, {"frequency_cm-1": 99, "symmetry": "Ag", "area_percent_of_strongest": null, "kinetic_energy_and_motion": "Gd 94%"}, {"frequency_cm-1": 124, "symmetry": "B2g", "area_percent_of_strongest": null, "kinetic_energy_and_motion": "Gd 92%"}, {"frequency_cm-1": 141, "symmetry": "B2g", "area_percent_of_strongest": null, "kinetic_energy_and_motion": "Gd 93%"}, {"frequency_cm-1": 141, "symmetry": "Ag", "area_percent_of_strongest": null, "kinetic_energy_and_motion": "Gd 92%"}, {"frequency_cm-1": 189, "symmetry": "Ag", "area_percent_of_strongest": null, "kinetic_energy_and_motion": "S 94%; stretches Gd–S"}, {"frequency_cm-1": 190, "symmetry": "B2g", "area_percent_of_strongest": null, "kinetic_energy_and_motion": "S 94%; stretches Gd–S"}, {"frequency_cm-1": 198, "symmetry": "B1g", "area_percent_of_strongest": null, "kinetic_energy_and_motion": "S 84%, Gd 16%; stretches Gd–S"}, {"frequency_cm-1": 202, "symmetry": "Ag", "area_percent_of_strongest": null, "kinetic_energy_and_motion": "S 87%; stretches Gd–S"}, {"frequency_cm-1": 216, "symmetry": "B3g", "area_percent_of_strongest": null, "kinetic_energy_and_motion": "S 97%; stretches Gd–S"}, {"frequency_cm-1": 217, "symmetry": "B2g", "area_percent_of_strongest": null, "kinetic_energy_and_motion": "S 93%; stretches Gd–S"}, {"frequency_cm-1": 222, "symmetry": "B3g", "area_percent_of_strongest": null, "kinetic_energy_and_motion": "S 94%"}, {"frequency_cm-1": 228, "symmetry": "Ag", "area_percent_of_strongest": null, "kinetic_energy_and_motion": "S 93%; stretches Gd–S"}, {"frequency_cm-1": 228, "symmetry": "B1g", "area_percent_of_strongest": null, "kinetic_energy_and_motion": "S 99%"}, {"frequency_cm-1": 235, "symmetry": "Ag", "area_percent_of_strongest": null, "kinetic_energy_and_motion": "S 99%; stretches Gd–S"}, {"frequency_cm-1": 240, "symmetry": "B1g", "area_percent_of_strongest": null, "kinetic_energy_and_motion": "S 95%; stretches Gd–S"}, {"frequency_cm-1": 240, "symmetry": "B3g", "area_percent_of_strongest": null, "kinetic_energy_and_motion": "S 97%; stretches Gd–S"}, {"frequency_cm-1": 246, "symmetry": "B2g", "area_percent_of_strongest": null, "kinetic_energy_and_motion": "S 92%"}, {"frequency_cm-1": 252, "symmetry": "B2g", "area_percent_of_strongest": null, "kinetic_energy_and_motion": "S 98%; stretches Gd–S"}, {"frequency_cm-1": 290, "symmetry": "B2g", "area_percent_of_strongest": null, "kinetic_energy_and_motion": "S 90%; stretches Gd–S"}, {"frequency_cm-1": 292, "symmetry": "Ag", "area_percent_of_strongest": null, "kinetic_energy_and_motion": "S 98%; stretches Gd–S"}, {"frequency_cm-1": 302, "symmetry": "Ag", "area_percent_of_strongest": null, "kinetic_energy_and_motion": "S 98%; stretches Gd–S"}, {"frequency_cm-1": 336, "symmetry": "B2g", "area_percent_of_strongest": null, "kinetic_energy_and_motion": "S 98%; stretches Gd–S"}], "optical_modes_by_where_symmetry_allows_them": {"Raman": "10Ag + 5B1g + 10B2g + 5B3g", "infrared": "9B1u + 4B2u + 9B3u", "neither Raman nor infrared": "5Au"}, "mean_electronic_permittivity_in_PBEsol": null}, "ground_state": {"method": "r²SCAN", "program": "dft", "energy_above_hull_meV_per_atom": 0, "magnetic_order": "antiferromagnetic"}, "notes_on_the_results": {"notes": ["Those differ slightly, which adds to the error of any difference between the runs, and can by itself fail a check.", "Its lines under 50 cm⁻¹ aren't counted among the strongest, in the shares or in the efficiencies. They lie close to the laser's own line, and their areas go nearly as the inverse square of an unsure frequency. As calculated, and in percent of the strongest line above 50 cm⁻¹, the area is 11 at 44 cm⁻¹.", "By the unsettled areas, the line of largest area above 50 cm⁻¹, at 228 cm⁻¹ and of symmetry Ag, has an efficiency of 919 × 10⁻⁹ per cm and steradian, and 24% of the area of all the lines above 50 cm⁻¹. Together, they have 3903 × 10⁻⁹ per cm and steradian.", "The line at 235 cm⁻¹ is 77% as strong as the strongest, so the calculation's error could make them change places.", "In the vibration at 228 cm⁻¹, with the largest move of an atom taken as 0.1 Å, the first-order changes of length include −0.07 to +0.08 Å for Gd–S (2.75 to 3.10 Å long, and changing most at 2.92).", "For the three strongest lines above 50 cm⁻¹ by the unsettled areas, the sites with at least 15% of the kinetic energy are: S2 (35%), S1 (29%) and S3 (28%) in the Ag line at 228 cm⁻¹; S1 (55%) and S3 (36%) in the Ag line at 235 cm⁻¹; Gd1 (50%) and Gd2 (43%) in the B2g line at 79 cm⁻¹. An element's sites are numbered in the structure's order.", "With a least direct gap of only 0.71 eV in PBEsol, the Raman strengths are rough, and in our test a gap of 1.2 eV gave ZnO the wrong strongest line. They grow fast as a gap narrows, so any error in the gap shows in them, and a laser of 2.33 eV that is near the real gap, or above it, gives other strengths, by resonance.", "A separate calculation of its harmonic spectrum, by frozen waves, found no imaginary mode at its own wavevectors.", "The remaining notes are on the crystal's structure and ground state.", "At its size, the gap in r²SCAN is typically 20 to 40% too narrow, by our tests, and can be under half the real one."]}, "run_times": {"this_property": ["r²SCAN finite-difference Γ-point phonons with their ground state (20 atoms, 48 k-points, spin-polarised): 16 min on 16 vCPUs (AMD EPYC).", "r²SCAN finite-difference Γ-point phonons with their ground state (20 atoms, 240 k-points, spin-polarised): 1.9 h on 16 vCPUs (Intel Xeon).", "PBEsol single point (20 atoms, 24 k-points, spin-polarised): 47 s on 4 vCPUs (Intel Xeon).", "PBEsol single point (20 atoms, 100 k-points, spin-polarised): 37 s on 16 vCPUs (Intel Xeon).", "PBEsol DFPT Raman tensors and χ⁽²⁾ with their ground state (20 atoms, 36 k-points, 448-point k-mesh for the field's response in a reduced basis, spin-polarised): 71 min on 32 vCPUs (Intel Xeon).", "PBEsol single point with band energies, 2 runs (20 atoms, 100 k-points, spin-polarised): 31 s (bands at 8 k-points) and 77 s (bands at 87 k-points) on 16 vCPUs (Intel Xeon).", "Together these used 74 vCPU-hours."]}}